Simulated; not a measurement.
{"formula": "Mg2Rh3Sn", "space_group": "P-3m1", "property": "relaxed structure and formation energy", "method": {"name": "r²SCAN", "program": "dft", "known_error": "On alloys and other crystals with few anions or none in our tests, it missed measured formation enthalpies by 0.05 eV per atom and volumes by 1.5% on average. Its competing phases and elements may have used any of our builds. Put on one zero, their energies agreed within 0.13 meV per atom in nine of ten, but about one magnetic run in fifty ended in another state."}, "notes": ["A learned potential took the relaxation's first steps, and DFT finished it. No distortion of lower symmetry was looked for, except any that an order of spins or orbitals brings, so the crystal may be unstable against one.", "The values with spin–orbit coupling rest on a further run, with no atom moved. All the others leave it out.", "The hull is built from a list of measured and predicted phases of these elements, in the same method. Most of those were relaxed by a learned potential and then loosely by DFT, which in a few left the potential's cell as it was.", "In our tests the cohesive energies of 22 transition metals missed by 0.4 eV per atom on average, and a compound carries its elements' errors in proportion.", "The states at the Fermi level are averaged over about 0.1 eV.", "A label such as Rh1 counts that element's sites, in the structure's order.", "The formation energy is relative to hcp Mg, fcc Rh and grey Sn.", "Our list of phases has no other structure of this formula, so none was compared.", "r²SCAN puts grey tin, the reference for Sn, about 0.1 eV per atom too far below white tin, the metal (against the real difference in Mehl et al., arXiv:2010.07168). So a metal's formation energy can be about 0.1 eV too high for each Sn atom, as our fit to measured intermetallics also finds, with a wide scatter. That changes its energy above the hull only where elemental Sn is a competing phase."], "structure": {"cell": {"a": 4.425, "c": 5.389}, "sites": [["Mg", "2d", "1/3", "2/3", 0.1554], ["Rh", "1a", 0, 0, 0], ["Rh", "2d", "1/3", "2/3", 0.6608], ["Sn", "1b", 0, 0, 0.5]], "relaxed_in": "r²SCAN", "before_relaxation": {"source": "a calculated one from the Open Quantum Materials Database", "space_group": "P-3m1", "cell": {"a": 4.465, "c": 5.444}, "sites": [["Mg", "2d", "1/3", "2/3", 0.1545], ["Rh", "1a", 0, 0, 0], ["Rh", "2d", "1/3", "2/3", 0.6605], ["Sn", "1b", 0, 0, 0.5]]}}, "values": {"formation_energy_eV_per_atom": -0.664, "energy_above_hull_meV_per_atom": 0, "cohesive_energy_eV_per_atom": 4.5, "band_gap_eV": 0.0, "states_at_fermi_level_per_eV_per_atom": 0.23, "unenhanced_sommerfeld_coefficient_mJ_per_K2_per_mol_of_atoms": 0.55, "density_g_per_cm3": 8.65, "volume_Å3_per_atom": 15.23, "magnetic_order": "none", "formation_energy_with_spin_orbit_eV_per_atom": -0.66, "band_gap_with_spin_orbit_eV": 0.0, "states_at_fermi_level_with_spin_orbit_per_eV_per_atom": 0.23, "dimensions_of_bonding": 3, "is_polar": false, "nearest_neighbours_Å": {"Mg–Rh": 2.67, "Rh–Sn": 2.69}, "neighbours": {"Mg": "8 Rh at 2.67 to 2.74 Å, 3 Mg at 3.05 Å and 3 Sn at 3.16 Å", "Rh1": "6 Mg at 2.69 Å, 2 Sn at 2.69 Å and 6 Rh at 3.14 Å", "Rh2": "5 Mg (1 at 2.67, 1 at 2.72 and 3 at 2.74 Å), 3 Sn at 2.70 Å and 6 Rh (3 at 3.09 and 3 at 3.14 Å)", "Sn": "8 Rh (2 at 2.69 and 6 at 2.70 Å) and 6 Mg at 3.16 Å"}, "lowest_mixture_of_other_formulas": [{"formula": "Mg3Rh4Sn", "space_group": "P4/mmm", "share_of_atoms": 0.667, "formation_energy_eV_per_atom": -0.621, "structure_is_from": "OQMD"}, {"formula": "MgRh2Sn", "space_group": "Fm-3m", "share_of_atoms": 0.333, "formation_energy_eV_per_atom": -0.668, "structure_is_from": "the Materials Project"}], "energy_above_that_mixture_meV_per_atom": -27}, "notes_on_the_results": {"notes": ["The relaxed crystal is itself among the listed phases, one from OQMD.", "No lower state came from starting with parallel spins."]}, "run_times": {"relaxation_and_ground_state": ["The learned potential PET-MAD, first guess at the structure, which DFT may not use (6 atoms): 11 s on 4 vCPUs (Intel Xeon).", "r²SCAN single point, 5 runs (6 atoms): from 7 s (5×5×5 k-mesh, spin-polarised) to 11 s (972 k-points) on 4 vCPUs (AMD EPYC), summing to 45 s.", "r²SCAN relaxation (6 atoms, 525 k-points, 5 steps): 12 s on 4 vCPUs (AMD EPYC).", "r²SCAN single point with band energies (6 atoms, 486 k-points, bands at 231 k-points): 13 s on 4 vCPUs (AMD EPYC).", "r²SCAN single point with density of states (6 atoms, 243 k-points, 1,944-point k-mesh for the density of states): 10 s on 4 vCPUs (AMD EPYC).", "r²SCAN+SOC single point with density of states (6 atoms, 243 k-points, 1,944-point k-mesh for the density of states): 16 s on 16 vCPUs (AMD EPYC).", "Together these used 10 vCPU-minutes."]}}